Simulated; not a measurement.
{"formula": "Sr5P8", "space_group": "C2/m", "property": "quasiparticle band gap", "method": {"name": "G₀W₀ from r²SCAN, without phonons or spin–orbit coupling, but for the values that name the coupling", "program": "dft", "known_error": "In our tests on 44 semiconductors without heavy atoms, none an oxide, G₀W₀ from r²SCAN missed the measured band gap by 0.15 eV on average, and was more often too wide."}, "notes": ["For the gap with spin–orbit coupling, each band edge is moved as the coupling moves it in r²SCAN.", "The DFT code gives the quasiparticle levels, and our own scripts extrapolate them in plane waves and k-points and interpolate them onto a denser mesh of k-points.", "Coordinates of k are in the reciprocal axes of the conventional cell."], "caution": "Some of these results are doubtful; see the notes after them.", "structure": {"cell": {"a": 7.219, "b": 12.406, "c": 7.826, "beta": 108.19}, "sites": [["Sr", "2a", 0, 0, 0], ["Sr", "4g", 0, 0.3234, 0], ["Sr", "4h", 0, 0.1651, 0.5], ["P", "4i", 0.2891, 0, 0.7391], ["P", "4i", 0.4481, 0, 0.3393], ["P", "8j", 0.2245, 0.3527, 0.7352]], "relaxed_in": "r²SCAN+rVV10", "starting_structure": "a calculated one, made by putting other elements into a structure from the Materials Project or the Crystallography Open Database and relaxing it with the learned potential PET-OMat"}, "values": {"band_gap_eV": 2.11, "gap_type": "indirect", "valence_top_at": "near k = (0.65, 0, −0.37)", "conduction_bottom_at": "zone-boundary point k = (0, 0, 0.5)", "least_direct_gap_eV": 2.17, "least_direct_gap_at": "near k = (0.67, 0, −0.47)", "numerical_error_eV": 0.06, "quasiparticle_weight_at_valence_top": 0.75, "quasiparticle_weight_at_conduction_bottom": 0.77, "gap_between_the_same_states_in_r²SCAN_eV": 1.45, "gap_between_the_same_states_with_bare_exchange_eV": 7.1, "band_gap_with_spin_orbit_eV": 2.1, "least_direct_gap_with_spin_orbit_eV": 2.17}, "ground_state": {"method": "r²SCAN+rVV10", "program": "dft", "energy_above_hull_meV_per_atom": 5, "band_gap_eV": 1.41, "magnetic_order": "none"}, "notes_on_the_results": {"notes": ["G₀W₀ starts from r²SCAN without rVV10, whose gap on this structure is 1.44 eV.", "In r²SCAN+rVV10 the conduction-band bottom is at a point near k = (0.31, 1, −0.46), where G₀W₀'s band is too near its own bottom to tell which is lower.", "On 48 k-points, with the screening and the empty bands cut off at 100 eV, G₀W₀'s gap is an unconverged 2.08 eV. Extrapolating the mesh, from 24 and 48 points, changes that by 0.00 eV. Extrapolating the basis, by runs with harder PAW files and cutoffs of up to 260 eV on a coarser mesh, and by a remainder that is fitted to higher cutoffs in small cells, changes it by +0.03 eV. An edge lies between the mesh's points, where the correction is interpolated. The numerical error is about ±0.06 eV, mostly from the basis.", "Spin–orbit coupling changes r²SCAN's gap by under 0.02 eV."]}, "run_times": {"this_property": ["G₀W₀@r²SCAN quasiparticle energies with their ground state, 2 runs (13 atoms): 51 s (24 k-points, 801 bands, 100 eV screening cutoff) and 58 s (3 k-points, 3,214 bands, 260 eV screening cutoff) on 16 vCPUs (Intel Xeon).", "G₀W₀@r²SCAN quasiparticle energies with their ground state (13 atoms, 48 k-points, 801 bands, 100 eV screening cutoff): 53 s on 60 vCPUs (Intel Xeon).", "G₀W₀@r²SCAN quasiparticle energies with their ground state, 3 runs (13 atoms, 3 k-points): from 18 s (801 bands, 100 eV screening cutoff) to 68 s (1,647 bands, 165 eV screening cutoff) on 4 vCPUs (Intel Xeon), summing to 2.0 min.", "r²SCAN+rVV10 single point with band energies, 2 runs (13 atoms, 30 k-points): 12 s (bands at 5 k-points) and 15 s (bands at 21 k-points) on 4 vCPUs (Intel Xeon).", "r²SCAN single point, 2 runs (13 atoms): 5 s (30 k-points) and 23 s (120 k-points) on 4 vCPUs (AMD EPYC).", "r²SCAN single point with band energies, 2 runs (13 atoms, 30 k-points): 6 s (bands at 46 k-points) and 10 s (bands at 78 k-points) on 16 vCPUs (AMD EPYC).", "r²SCAN single point with band energies, 2 runs (13 atoms, 30 k-points): 13 s (bands at 10 k-points) and 14 s (bands at 30 k-points) on 4 vCPUs (AMD EPYC).", "r²SCAN+SOC single point with band energies (13 atoms, 30 k-points, with a search for the band edges over many further k-points): 26 s on 16 vCPUs (Intel Xeon).", "r²SCAN single point with band energies (13 atoms, 30 k-points, bands at 5 k-points): 8 s on 4 vCPUs (Intel Xeon).", "Together these used 1.8 vCPU-hours."]}}